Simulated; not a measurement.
{"formula": "C6H2F4", "space_group": "P2_1/c", "property": "refractive index and optical absorption", "method": {"name": "r²SCAN+rVV10 by independent particles, moved to HSE06's gap, without excitons, local fields, phonons or spin–orbit coupling", "program": "dft", "known_error": "In our tests on three crystals of molecules or rare-gas atoms the refractive index was 6 to 9% too high, partly because their relaxed cells are denser than the measured ones."}, "notes": ["Local fields, which are strong in a molecule or a molecular ion, would lower the index most along its bonds, and can halve the birefringence.", "The onsets rest on HSE06's gap, which is too narrow in such crystals, and leave out excitons, which lower a real edge and so take back much of that error, or reverse it. In our two tests, that gap lay 0.3 and 0.4 eV above the measured edge of absorption.", "Coordinates of k are in the reciprocal axes of the conventional cell.", "The remaining notes are on the crystal's structure and ground state.", "In a crystal of molecules, the gap in r²SCAN+rVV10 was typically 35 to 45% narrower than by G₀W₀ in our tests."], "values": {"refractive_index_at_long_wavelengths": 1.67, "electronic_permittivity": 2.8, "refractive_index_at_589_nm": 1.71, "refractive_index_at_589_nm_by_polarisation": {"at 28° from c": 1.43, "along b": 1.82, "at 44° from a": 1.85}, "birefringence_at_long_wavelengths": 0.382, "birefringence_at_589_nm": 0.419, "abbe_number": 26, "onset_of_direct_absorption_at_1_per_μm_eV": 5.33, "onset_above_band_gap_eV": 0.39, "onset_of_direct_absorption_at_10_per_μm_eV": 5.36, "direct_absorption_at_589_nm_per_μm": 0, "efficiency_of_an_ideal_solar_cell_0.5_μm_thick_by_direct_absorption_percent": 0.0}, "structure": {"cell": {"a": 4.431, "b": 9.899, "c": 6.029, "beta": 106.06}, "sites": [["C", "4e", 0.0967, 0.1317, 0.0095], ["C", "4e", 0.1826, 0.5966, 0.6486], ["C", "4e", 0.2781, 0.0366, 0.1564], ["H", "4e", 0.3229, 0.6714, 0.7624], ["F", "4e", 0.1965, 0.2397, 0.5215], ["F", "4e", 0.4496, 0.575, 0.1963]], "relaxed_in": "r²SCAN+rVV10", "starting_structure": "a measured one from the Crystallography Open Database"}, "ground_state": {"method": "r²SCAN+rVV10", "program": "dft", "energy_above_hull_meV_per_atom": 319, "magnetic_order": "none"}, "notes_on_the_results": {"notes": ["Every transition is moved up by 0.92 eV, which makes the least direct gap 5.33 eV, as in HSE06. The band gap in HSE06 is 4.94 eV, and without phonons nothing is absorbed between the two.", "The transition across r²SCAN+rVV10's least direct gap, at a point near k = (0.04, 0.04, 0.27), is weak: its Kane energy 2|p|²/m is 0.86 eV, as a mean over polarisations. The first transition at that point whose mean Kane energy is 1 eV or more lies 0.67 eV higher. But absorption is strong just above that gap, so the transition across the least direct gap doesn't describe the edge.", "Some polarisation reaches 1 per μm at 5.33 eV, and at 5.43 eV all of them do, a spread of 0.09 eV. The first polarisation lies at 35° from a and the last at 20° from c, 89° apart.", "Up to 12 eV, the mean ε₂, smoothed by 0.1 eV, has peaks of 5.9 at 5.5 eV, 5.4 at 6.1 eV, 5.3 at 7.0 eV and 1.3 at 11.7 eV.", "The remaining notes are on the crystal's structure and ground state.", "Its volume ends 8% smaller than in the measured structure from which it began. The calculation leaves out thermal and zero-point expansion."]}, "run_times": {"this_property": ["HSE06 single point with band energies (24 atoms, 24 k-points, bands at 7 k-points): 15 s on 16 vCPUs (AMD EPYC).", "r²SCAN+rVV10 single point with independent-particle optics (24 atoms, 90 k-points, 115 bands, k·p interpolation between the k-points): 16 s on 16 vCPUs (AMD EPYC).", "r²SCAN+rVV10 single point with independent-particle optics (24 atoms, 90 k-points, 1 k-point for the optics, 38 empty bands): 15 s on 16 vCPUs (AMD EPYC).", "Together these used 12 vCPU-minutes."]}}